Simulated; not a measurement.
{"formula": "Sr4Zn3Al", "space_group": "Pmm2", "property": "phonon-limited electrical resistivity", "method": {"name": "An attempt at harmonic phonons and their coupling to each spin's electrons by linear response in PBEsol, without spin–orbit coupling", "program": "dft", "known_error": "It leaves out magnons and disorder of the spins, and in our tests it gave 0.24 to 0.79 times the measured resistivities of seven magnets that are ordered at 300 K, and Fe's current a polarisation of 21%, against 77% measured in a film (arXiv:2412.20531)."}, "notes": ["It's in PBEsol since we don't run r²SCAN's linear response on magnets."], "caution": "The crystal's structure or ground state is in some doubt; see the notes after the results.", "values": {"resistivity_300K_microohm_cm": null}, "structure": {"cell": {"a": 4.597, "b": 4.982, "c": 11.131}, "sites": [["Sr", "1a", 0, 0, 0], ["Sr", "1b", 0, 0.5, 0.4968], ["Sr", "1c", 0.5, 0, 0.2919], ["Sr", "1d", 0.5, 0.5, 0.7867], ["Zn", "1a", 0, 0, 0.6906], ["Zn", "1b", 0, 0.5, 0.1927], ["Zn", "1c", 0.5, 0, 0.5946], ["Al", "1d", 0.5, 0.5, 0.0966]], "relaxed_in": "r²SCAN", "starting_structure": "a calculated one from the Alexandria database"}, "ground_state": {"method": "r²SCAN", "program": "dft", "energy_above_hull_meV_per_atom": 19, "magnetic_order": "ferromagnetic", "kind_of_order_is_decided_in_this_method": false}, "notes_on_the_results": {"notes": ["No value is given. PBEsol loses its moments, so the response would be of another state than the ground state's. Either state may be the real one.", "The remaining notes are on the crystal's structure and ground state.", "DFT often gives a metal weak moments that the real one lacks, so this one's may not be real."]}, "run_times": {"this_property": ["PBEsol single point, 3 runs (8 atoms): from 20 s (40 k-points, spin-polarised) to 78 s (384 k-points, spin-polarised) on 4 vCPUs (Intel Xeon), summing to 2.2 min.", "PBEsol relaxation (8 atoms, 168 k-points, 6 steps): 34 s on 4 vCPUs (Intel Xeon).", "Together these used 11 vCPU-minutes."]}}